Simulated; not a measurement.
{"formula": "CuRu2O6", "space_group": "P4_2/mnm", "property": "surface energy and work function", "of": {"face": "(1 0 0)", "termination": "3 O, with CuRu2 at 0.89 Å beneath it as cut"}, "method": {"name": "r²SCAN on a slab", "program": "dft", "known_error": "In our r²SCAN tests on four faces of Fe and Ni, work functions were 0.25 to 1.0 eV too low, and Fe's mean surface energy matched measurement; other magnets' are untested."}, "notes": ["The surface stress is rough: in our test on one face of a metal, it went from 0.8 to 1.9 N/m with the mesh and the thickness.", "The moments are sizes, for each element's outermost atoms, however deep those lie. Each is within a sphere whose radius is about 0.4 of its atom's shortest bond, so a change in that bond at the face changes the value by that alone.", "The cut breaks 9.7 Ru–O (1.93 to 1.94 Å) and 4.9 Cu–O (2.01 Å) bonds per nm², for the two new faces together.", "The slab is bare and stoichiometric. A learned potential (PET-OMat) chose its cut and starting positions, from which r²SCAN relaxed it. A reconstruction may have been missed, and no other thickness was tried.", "The remaining notes are on the crystal's structure and ground state.", "Without a U, r²SCAN can turn an insulating oxide or halide with moments into a metal.", "r²SCAN can give a metal moments that are too large, or that the real one lacks, and can choose the wrong order."], "caution": "Some of these results are doubtful; see the notes after them.", "values": {"surface_energy_J_per_m2": 1.14, "work_function_eV": 6.5, "tensile_surface_stress_averaged_over_directions_N_per_m": 1.0, "outer_atoms_move_out_from_slab_middle_A": {"O": {"least": 0.05, "greatest": 0.21}}, "moment_within_spheres_of_topmost_atoms_μB": {"Cu": 0.56, "Ru": {"least": 0.64, "greatest": 1.07}}, "their_moment_within_spheres_in_the_crystal_μB": {"Cu": 0.7, "Ru": 1.11}}, "structure": {"cell": {"a": 4.546, "c": 9.036}, "sites": [["Cu", "2a", 0, 0, 0], ["Ru", "4e", 0, 0, 0.3313], ["O", "4f", 0.3133, 0.3133, 0], ["O", "8j", 0.3011, 0.3011, 0.3286]], "relaxed_in": "r²SCAN", "starting_structure": "a guess, made by putting other elements into another crystal's structure, and relaxing or resizing it with learned potentials", "slab": {"atoms": 108, "thickness_A": 13.6, "surface_cell": {"a": 9.09, "b": 10.12, "gamma": 116.7}}}, "ground_state": {"method": "r²SCAN", "program": "dft", "energy_above_hull_meV_per_atom": 0, "magnetic_order": "ferrimagnetic"}, "notes_on_the_results": {"notes": ["Those differ slightly, which adds to the error of any difference between the runs, and can by itself fail a check.", "The slab was started in the crystal's magnetic order, and no other was tried, but the spins of some Cu atoms near a face turned over.", "Another cut of this face, which the learned potential puts about as low or lower, wasn't calculated to the end or failed a check.", "The remaining notes are on the crystal's structure and ground state.", "In its magnetic order, a distortion shifts atoms by up to 0.01 Å, which is averaged out in the structure that is given.", "The ground state leaves out spin–orbit coupling, which is strong on Ru, and can change or remove the moments, and with them the order and any gap."]}, "run_times": {"this_property": ["The learned potential PET-OMat, first guess at the structure, which DFT may not use (36 atoms): 12 s on 4 vCPUs (AMD EPYC).", "The learned potential PET-OMat, screening and relaxations of candidate slabs, 5 runs: from 17 s (at most 96 atoms) to 7.7 min (at most 144 atoms, 6 faces) on 16 vCPUs (AMD EPYC), summing to 18 min.", "r²SCAN relaxation in a fixed cell, 5 runs (spin-polarised, cell with vacuum): from 7.5 min (108 atoms, 16 k-points, 7 steps) to 12 min (108 atoms, 16 k-points, 9 steps) on 16 vCPUs (AMD EPYC), summing to 45 min.", "r²SCAN single point, 7 runs (spin-polarised): from 4.4 min (36 atoms, 648 k-points) to 9.3 min (108 atoms, 36 k-points, cell with vacuum) on 16 vCPUs (AMD EPYC), summing to 51 min.", "r²SCAN relaxation in a fixed cell, with its SCF unconverged, 2 runs (108 atoms, 16 k-points, spin-polarised, cell with vacuum): 2.4 to 3.6 h each on 16 vCPUs (AMD EPYC).", "r²SCAN relaxation in a fixed cell, 2 runs (108 atoms, 16 k-points, spin-polarised, cell with vacuum, 19 steps): 16 h each on 32 vCPUs (Intel Xeon).", "Together these used 1156 vCPU-hours.", "These runs were for 4 cuts of its faces together."]}}